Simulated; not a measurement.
{"material": "amorphous Ta₇₄Sr₂₁Hf₅ oxide", "family": "amorphous high-κ oxides", "design": {"base": "Ta", "second": "Hf", "second_percent": 5, "third": "Sr", "third_percent": 21, "fourth": null, "fourth_percent": 0, "nitrogen": 0}, "nominal_atomic_percent": {"Hf": 1.58, "O": 68.35, "Sr": 6.65, "Ta": 23.42}, "method": "The learned potential PET-MAD-S 1.6 cooled 6 melts of about 103 atoms (starting temperature 4200 to 4500 K) at 92 to 99 K/ps, with its pressure corrected to DFT's, to 45% of their starting temperature, and then to 300 K in a few ps. r²SCAN+rVV10 then relaxed each glass's atoms and volume at 0 K. Springs kept the hot anions from pairing. So fast a quench leaves more disorder than a real glass has, and the composition may really crystallise or unmix. VASP then calculated the cells in r²SCAN+rVV10 at one k-point, without spin. A cell counts as relaxed if no force is over 0.15 eV/Å. A learned potential proposes how the ions follow a strain or a field, and directions in which it slides are pinned. That can leave one cell's modulus a fifth too high. The moduli are Voigt's averages, an upper bound. Neighbours are counted within 1.32 times the cation's usual distance to its three nearest anions, and their means are over the cations. The mean bond length averages each kind of bond's median. The formation energy is from the elements' crystals and molecules, whose runs had their own cutoff and k-meshes, with no correction. The electrons' responses are plain r²SCAN's. The spectrum is of independent electrons on a finer mesh, with the empty bands raised by HSE06's shift. Tauc's line is fitted where α is 30,000 to 200,000 per cm, and no gap is given where it ends well below the cells' lowest transitions. The index is at 633 nm, from ε∞ in a finite field, with that spectrum's dispersion.", "check_against_measurements": {"summary": "Against measurements on dense films and bulk glasses of oxides and oxynitrides, this method's mean error, and its root-mean-square error in a change, were: density 1% low and 5% (45 cases); Young's modulus 18% low and 21% (29 cases); index 1% high and 3% (34 cases); dielectric constant κ 3% low and 37% (76 cases); Tauc gap 13% low and 23% (31 cases, and 1 with no value). Over amorphous materials of all sorts, they were 1% high and 2% for 50 bond lengths, and 1% high and 13% for 53 coordination numbers. No formation energy or thermal conductivity was compared.", "properties": {"density": {"bar": "met", "least_change_taken_as_resolved": "12%"}, "Young's modulus": {"bar": "missed, with an error in a change of 21% (23% among films), against a bar of 11% and 64% for predicting no change", "least_change_taken_as_resolved": "26%"}, "refractive index": {"bar": "missed, with an error in a change of 4.1% among films, against a bar of 3.5% and 19% for predicting no change", "least_change_taken_as_resolved": "7%"}, "dielectric constant κ": {"bar": "missed, with an error in a change of 37% (45% among films), against a bar of 15% and 90% for predicting no change", "least_change_taken_as_resolved": "57%"}, "Tauc gap": {"bar": "missed, with an error in a change of 23%, against a bar of 9% and 39% for predicting no change", "least_change_taken_as_resolved": "26%"}, "mean bond length": {"bar": "missed, with an error in a change of 2.7% among films, against a bar of 2% and 22% for predicting no change", "least_change_taken_as_resolved": "4%"}, "mean coordination number": {"bar": "missed, with an error in a change of 13% (15% among films), against a bar of 10% and 69% for predicting no change", "least_change_taken_as_resolved": "17%"}}}, "density_g_per_cm3": {"mean": 7.284, "standard_error": 0.065, "cells": 6}, "youngs_modulus_gpa": {"mean": 86.876, "standard_error": 1.79, "cells": 6}, "refractive_index": {"mean": 2.029, "standard_error": 0.014, "cells": 4}, "static_dielectric_constant": {"mean": 17.562, "standard_error": 0.724, "cells": 4}, "tauc_gap_ev": {"mean": 4.82, "standard_error": 0.048, "cells": 4}, "mean_coordination": {"mean": 6.133, "standard_error": 0.052, "cells": 6}, "mean_bond_length_angstrom": {"mean": 2.146, "standard_error": 0.008, "cells": 6}, "formation_energy_ev_per_atom": {"mean": -3.167, "standard_error": 0.005, "cells": 6}, "reuss_lower_bound_on_youngs_modulus_gpa": 76.58, "neighbours": {"Hf": {"O": {"number": 6.1, "median_distance_angstrom": 2.089}}, "O": {"Hf": {"number": 0.145, "median_distance_angstrom": 2.089}, "Sr": {"number": 0.753, "median_distance_angstrom": 2.621}, "Ta": {"number": 1.943, "median_distance_angstrom": 1.966}}, "Sr": {"O": {"number": 7.732, "median_distance_angstrom": 2.621}}, "Ta": {"O": {"number": 5.681, "median_distance_angstrom": 1.966}}}, "spectrum": {"note": "Near and below the gap it includes the defect states that so fast a quench leaves.", "photon_energy_ev": [3.8, 4.3, 4.8, 5.3, 5.8, 6.3, 6.8, 7.3, 7.8], "epsilon_2": [0.0, 0.0, 0.023, 0.569, 2.184, 3.818, 4.694, 5.1, 4.936]}, "notes_on_the_results": {"remarks": ["HSE06's highest filled and lowest empty levels at Γ, which may be a defect's, lie 4.78, 5.04, 4.78, 4.91 eV apart in the cells. It puts the six levels on each side of the gap 1.07 eV further apart, on average, than r²SCAN does.", "Tauc's line is fitted to the cells' mean r²SCAN spectrum of independent electrons, raised by that much, where α is 30,000 to 200,000 cm⁻¹. α first reaches 10,000 cm⁻¹ at 5.00 eV and 100,000 cm⁻¹ at 5.45 eV.", "The cells' own indices are 2.068, 2.013, 2.028, 2.007, and those cells' mean density is 7.248 g/cm³."]}, "run_times": ["melt and quench on the learned potential PET-MAD-S 1.6 (with VASP's single points, to correct its pressure), 6 runs (101 to 104 atoms): 3,746 to 6,413 s each on 4 vCPUs (Intel Xeon).", "r²SCAN+rVV10 relaxation in VASP, 6 runs (101 to 104 atoms): 363 to 1,929 s each on 16 vCPUs (AMD EPYC, Intel Xeon).", "r²SCAN response to a field in VASP, 4 runs (101 to 104 atoms): 1,835 to 4,400 s each on 16 vCPUs (AMD EPYC, Intel Xeon).", "r²SCAN+rVV10 force constants in VASP, 4 runs (101 to 104 atoms): 567 to 1,448 s each on 16 vCPUs (AMD EPYC, Intel Xeon).", "r²SCAN+rVV10 elastic constants in VASP, 6 runs (101 to 104 atoms): 728 to 1,505 s each on 16 vCPUs (AMD EPYC, Intel Xeon).", "HSE06 levels in VASP, 4 runs (101 to 104 atoms): 169 to 978 s each on 16 vCPUs (AMD EPYC, Intel Xeon).", "r²SCAN optical spectrum in VASP, 4 runs (101 to 104 atoms): 706 to 938 s each on 16 vCPUs (AMD EPYC, Intel Xeon).", "r²SCAN response to a field in VASP (again, by damped steps, as the Born charges had missed their sum rule) (102 atoms): 3,785 s on 16 vCPUs (AMD EPYC)."]}